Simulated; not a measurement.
{"formula": "C34H26Co2N8O10", "space_group": "P-1", "property": "effective masses", "method": {"name": "r²SCAN+rVV10 without spin–orbit coupling or phonons, as the bare bands' conductivity masses, averaged over each edge's carriers at 300 K", "program": "The DFT code and BoltzTraP2 26.3.1"}, "notes": ["A carrier's mass is the harmonic mean over directions.", "The distance to the next band is the least at one k-point, among the states within 0.1 eV of the edge.", "The moments are held in their order, which a real crystal may have lost at 300 K. Another order, even of nearly the same energy, can halve or double a heavy mass.", "Values are capped at 50 mₑ. A heavier mass is only rough, and the interpolation's noise can make it far too light.", "Coordinates of k are in the reciprocal axes of the conventional cell.", "The remaining notes are on the crystal's structure and ground state.", "Without a U, the gap in r²SCAN+rVV10 of a compound with moments on an open d shell can be several times too narrow.", "r²SCAN+rVV10 can choose the wrong magnetic order, or give one to a crystal that really has none."], "caution": "Some of these results are doubtful; see the notes after them.", "values": {"electron_mass_mₑ": "over 50", "electron_masses_by_direction_mₑ": {"at 16° from [1−11]": 36, "at 20° from [10−1]": "over 50", "along b": "over 50"}, "electron_density_of_states_mass_mₑ": 12, "effective_density_of_conduction_states_at_300_K_per_cm3": 1.1e+21, "conduction_bottom_at": "zone-boundary point k = (0.5, 0.5, 0.5)", "distance_to_the_next_conduction_band_of_its_spin_eV": 0.08, "hole_mass_mₑ": "over 50", "hole_masses_by_direction_mₑ": {"at 11° from a": "over 50", "at 12° from the normal to the ac plane": "over 50", "at 15° from c": "over 50"}, "hole_density_of_states_mass_mₑ": 24, "effective_density_of_valence_states_at_300_K_per_cm3": 2.9e+21, "valence_top_at": "zone-boundary point k = (0, 0.5, 0.5)", "distance_to_the_next_valence_band_of_its_spin_eV": 0.02}, "structure": {"cell": {"a": 9.479, "b": 10.021, "c": 10.424, "alpha": 63.4, "beta": 70.26, "gamma": 85.24}, "sites": [["Co", "2i", 0.1117, 0.4955, 0.2186], ["C", "2i", 0.0775, 0.1675, 0.3078], ["C", "2i", 0.0789, 0.7995, 0.9897], ["C", "2i", 0.1543, 0.0598, 0.2746], ["C", "2i", 0.1511, 0.9093, 0.8479], ["C", "2i", 0.1911, 0.5773, 0.5751], ["C", "2i", 0.2716, 0.2824, 0.105], ["C", "2i", 0.2899, 0.7163, 0.9018], ["C", "2i", 0.3389, 0.5062, 0.3068], ["C", "2i", 0.3496, 0.5347, 0.5326], ["C", "2i", 0.3599, 0.0564, 0.5339], ["C", "2i", 0.3893, 0.0656, 0.0718], ["C", "2i", 0.3943, 0.9288, 0.645], ["C", "2i", 0.4203, 0.507, 0.4064], ["C", "2i", 0.4302, 0.5266, 0.6247], ["C", "2i", 0.4305, 0.9262, 0.1585], ["C", "2i", 0.4574, 0.1391, 0.9144], ["C", "2i", 0.4656, 0.1271, 0.3892], ["O", "2i", 0.0519, 0.2251, 0.6514], ["O", "2i", 0.1012, 0.4758, 0.6987], ["O", "2i", 0.1592, 0.7045, 0.5003], ["O", "2i", 0.1957, 0.5055, 0.359], ["O", "2i", 0.4084, 0.5029, 0.1832], ["N", "2i", 0.152, 0.3059, 0.202], ["N", "2i", 0.1662, 0.6797, 0.0222], ["N", "2i", 0.2763, 0.1339, 0.1455], ["N", "2i", 0.2852, 0.8552, 0.7923], ["H", "2i", 0.0283, 0.2022, 0.929], ["H", "2i", 0.0258, 0.8419, 0.6025], ["H", "2i", 0.0109, 0.7332, 0.4123], ["H", "2i", 0.0865, 0.3113, 0.655], ["H", "2i", 0.1184, 1.0179, 0.7829], ["H", "2i", 0.1332, 0.9404, 0.3258], ["H", "2i", 0.2519, 0.1023, 0.5581], ["H", "2i", 0.3592, 0.3653, 0.012], ["H", "2i", 0.3824, 0.6469, 0.8917], ["H", "2i", 0.3768, 0.548, 0.7227], ["H", "2i", 0.3765, 0.8699, 0.2812], ["H", "2i", 0.4213, 0.2458, 0.8485], ["H", "2i", 0.4367, 0.2261, 0.3044]], "relaxed_in": "r²SCAN+rVV10", "starting_structure": "a measured one from the Crystallography Open Database"}, "ground_state": {"method": "r²SCAN+rVV10", "program": "dft", "energy_above_hull_meV_per_atom": 210, "magnetic_order": "antiferromagnetic", "kind_of_order_is_decided_in_this_method": false}, "notes_on_the_results": {"notes": ["Electrons, whose edge lies at the zone-boundary point k = (0.5, 0.5, 0.5): 36.4 mₑ at 16° from [1−11], 53 at 20° from [10−1] and 120 along b, with a harmonic mean of 55. Their density-of-states mass, with all bands and valleys, is 12.3 mₑ. At the edge's own wavevector, the next band of its spin lies 0.19 eV higher. Among the states within 0.1 eV of the edge, that vertical distance falls to about 0.08 eV.", "The valence band comes within 0.02 eV of its top at the zone-boundary point k = (0.5, 0.5, 0.5) too.", "Holes, whose edge lies at the zone-boundary point k = (0, 0.5, 0.5): 800 mₑ at 11° from a, 1800 at 12° from the normal to the ac plane and 2900 at 15° from c, with a harmonic mean of 1400. Their band comes within 0.02 eV of that edge at the zone-boundary point k = (0.5, 0.5, 0.5), where the gap counts as direct. Their density-of-states mass, with all bands and valleys, is 23.7 mₑ. At the edge's own wavevector, the next band of its spin lies 0.03 eV lower. Among the states within 0.1 eV of the edge, that vertical distance falls to about 0.02 eV.", "HSE06 puts the conduction bottom at Γ, so the electrons' masses may differ from these.", "HSE06 puts the valence top at zone-boundary point k = (0.5, −0.5, 0), so the holes' masses may differ from these.", "The gap of these bands, 2.31 eV, is well under HSE06's, 3.93, but HSE06 can overstate the gaps of such compounds, so either may be the nearer.", "The remaining notes are on the crystal's structure and ground state.", "The magnetic order is undecided, since the lowest states are too close to rank with confidence.", "The gap depends on the order: in r²SCAN+rVV10 and on the same k-points, another state, with a net moment of 3.0 μB per formula unit, has a gap that is 0.10 eV narrower."], "on_the_method": {"known_error": "We have no test on magnets or on bands as narrow as its electrons' and holes', whose masses depend strongly on the functional, and whose real carriers often hop as small polarons."}}, "run_times": {"this_property": ["r²SCAN+rVV10 single point with band energies, 4 runs (80 atoms, 60 k-points, spin-polarised): from 2.0 min (bands at 36 k-points) to 6.8 min (bands at 320 k-points) on 16 vCPUs (AMD EPYC), summing to 15 min.", "BoltzTraP2, band interpolation and Boltzmann transport (80 atoms, 10 bands, 43 irreducible k-points): 3 s on 4 vCPUs (AMD EPYC).", "Together these used 4.0 vCPU-hours."]}}